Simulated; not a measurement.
{"formula": "La2Au4Al3Ge", "space_group": "P-4m2", "property": "orbital make-up of the electronic states", "method": {"name": "r²SCAN, with Löwdin's projections of the states", "program": "our DFT code", "known_error": "In our tests on 61 crystals, our DFT code and VASP agreed within 0.05 eV on a centre and 1 point on a share nine times in ten, but another choice of orbitals often changes a share by 10 to 60% of itself, and typically moves a centre by 0.1 eV, or by 0.3 for an early metal's d and 0.7 for a metal's p."}, "notes": ["Our DFT code projects the states on free atoms' orbitals, made orthogonal by Löwdin's method, and our own script averages over energy, so counts and shares are approximate.", "A shell's centre is the mean energy of the middle 80% of its filled states, over all its element's atoms, and its marks are the means around their 10% and 90% points. Its count includes its share of the bonds, so a formally empty shell has one too.", "Energies are from the Fermi level, and states are counted down to −12 eV, or −17 for La 5d, Al 3p, Ge 4s and Ge 4p. A shell may have gaps between its marks, so its centre is a mean and needn't be a level. Weight in a distant band can pull a mark far out, and the centre too.", "Densities of states are of both spins, and are converged to about 5%, except beside narrow peaks and in dips. Those at the Fermi level are averaged over about 0.1 eV, so beside a steep edge they take in its tail.", "The rest of the states lies in shells that aren't named, such as most elements' outer s, or in no orbital, as between the atoms. Most metals' empty p shells aren't projected on, so their neighbours' counts and shares take in part of that weight.", "The d shell of La is wide enough to take in part of the neighbours' states, so its weight in the filled states and at the Fermi level can be too high.", "The f shell of La is empty in the free atom, so its count is mixed in from other states, and its weight in the filled states and at the Fermi level depends much on the projection.", "These states are calculated without spin–orbit coupling, which would split Au 5d."], "values": {"filled_shells": {"La 5d": {"electrons_per_atom": 2.2, "centre_eV": -2.37, "lower_mark_eV": -6.8, "upper_mark_eV": -0.2}, "La 4f": {"electrons_per_atom": 0.2, "centre_eV": -1.97, "lower_mark_eV": -5.8, "upper_mark_eV": -0.2}, "Au 5d": {"electrons_per_atom": 9.5, "centre_eV": -5.4, "lower_mark_eV": -6.5, "upper_mark_eV": -4.0}, "Al 3p": {"electrons_per_atom": 2.3, "centre_eV": -3.05, "lower_mark_eV": -6.9, "upper_mark_eV": -0.4}, "Ge 4s": {"electrons_per_atom": 1.5, "centre_eV": -8.86, "lower_mark_eV": -10.7, "upper_mark_eV": -3.0}, "Ge 4p": {"electrons_per_atom": 2.9, "centre_eV": -3.61, "lower_mark_eV": -7.1, "upper_mark_eV": -0.9}}, "states_at_the_fermi_level_per_eV_per_atom": 0.51, "mean_states_per_eV_per_atom_in_ranges_from_the_fermi_level": {"−1.5 to 0 eV": 0.49, "−0.3 to 0 eV": 0.55, "0 to 0.3 eV": 0.45, "0 to 1.5 eV": 0.36}, "shares_at_the_fermi_level_percent": {"La 5d": 38, "Al 3p": 28, "Au 5d": 9, "Ge 4p": 6, "La 4f": 4, "Ge 4s": 1, "the rest": 14}, "states_at_the_fermi_level_per_eV_per_atom_of_its_element": {"La 5d": 0.97, "La 4f": 0.11, "Au 5d": 0.12, "Al 3p": 0.48, "Ge 4s": 0.059, "Ge 4p": 0.29}}, "structure": {"cell": {"a": 4.477, "c": 10.402}, "sites": [["La", "2g", 0, 0.5, 0.2525], ["Au", "1a", 0, 0, 0], ["Au", "1b", 0.5, 0.5, 0], ["Au", "2g", 0, 0.5, 0.6305], ["Al", "1c", 0.5, 0.5, 0.5], ["Al", "2g", 0, 0.5, 0.874], ["Ge", "1d", 0, 0, 0.5]], "relaxed_in": "r²SCAN", "starting_structure": "a calculated one from the Alexandria database"}, "ground_state": {"method": "r²SCAN", "program": "our DFT code", "energy_above_hull_meV_per_atom": 38, "magnetic_order": "none"}, "notes_on_the_results": {"notes": ["Within 1.5 eV of the Fermi level the density of states, per eV and atom and averaged over about 0.1 eV, is highest (0.56) at −0.15 eV. It stays above half of that from −2.53 to +0.88 eV, which reaches beyond those 1.5 eV. Within 1.5 eV of the Fermi level it is lowest (0.27) at +1.35 eV."]}, "run_times": {"this_property": ["Our DFT code, r²SCAN single point with density of states (10 atoms, 256 k-points, 1,575-point k-mesh for the density of states): 31 s on 16 vCPUs (AMD EPYC)."]}}